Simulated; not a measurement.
{"material": "amorphous SiO₂/largely crystalline HfO₂ with an oxide layer of 50% Mg and 50% Tm, at 3.6×10¹⁴ cations/cm²", "family": "thinner and thicker dipole layers between amorphous silica and largely crystalline hafnia", "design": {"dopant": "Mg", "codopant": "Tm", "share": 50, "cations": 4}, "added_cations_1e14_per_cm2": {"Mg": 1.81, "Tm": 1.81}, "method": "Learned potentials made this structure. NEP89 quenched the two films, and PET-MAD relaxed them, and then, with every mass set to 25 u, melted the middle of the stack at 5000 K, held it at 3200 K for 4.5 ps, cooled it to 1400 K in 9 ps and then to 100 K, and relaxed it. r²SCAN in our DFT code at 500 eV (PAW, Γ point, dipole correction) then relaxed it for up to 12 steps, towards 0.12 eV/Å. Atoms tagged 0 stayed where the potentials put them, and those tagged 2 moved as one body. The undoped stacks' and crystalline oxides' values were calculated beforehand in our DFT code, with the same PAW files. A threshold shift is the vacuum step of a blank, which is the same stack with a layer of HfO₂, less this stack's. The learned potential is poor for open 4f shells, so it melted Lu in place of Tm, and only the DFT relaxation tells the two apart. There Tm is trivalent, with its 4f electrons held in the core, so their levels are left out of the gap. The blank's layer has as many cations as this one. What HSE06 adds to the blank is taken from a blank with eight. No cell was tested for whether bonds still join the silica to the hafnia.", "check_against_measurements": "At this dose the method failed its check. With La, Al and Y, mean shifts from the blank were 0.165 V off, where predicting no shift gives 0.166, though the three came out in the measured order. From the stack with no layer, which wasn't the check's zero, they were 0.05 V off. The measured values were interpolated or scaled from other doses, and the other elements and quantities are unchecked at this one. Measured with Mg alone, in other stacks: −0.2 V (Ritzenthaler et al., ICICDT 2015) and −0.5 V (Sato et al., VLSI Symposium 2008), both at unknown doses. No measured shift was compared for Tm.", "limits": "There is no silicon channel, gate metal or fixed charge, and the layer was put at the interface by hand. The potentials have no explicit long-range electrostatics. PET-MAD's energies favour large dipoles more than r²SCAN's do, so it probably exaggerates differences between layers. The slab's free faces can set its gap. The melt's height is fixed by an assumed volume for each oxide, which the added thickness mostly repeats.", "note": "This is one small glass. Its step scatters from glass to glass by 0.6 to 1.2 V, depending on the layer, so only the mean of many is a prediction. A state's shares are as our DFT code divides it among the atoms, and another division would give other shares.", "caution": "Some of these results are doubtful; see the notes after them.", "zero_of_the_shifts": "The blank only adds HfO₂ to HfO₂, which should shift nothing, yet its vacuum step lies 0.21 ± 0.05 V from that of the stack with no layer, for an unknown cause. So the zero of these shifts is unsure by about that much, and those from the blank were mostly more negative than the measured ones.", "threshold_shift_of_all_cells_V": {"mean": -0.26, "standard_error": 0.084, "cells": 127, "mean_from_the_stack_with_no_layer": -0.047}, "r2SCAN": {"vacuum_step_hafnia_less_silica_eV": -3.088, "slab_gap_eV": 3.197, "highest_filled_state_shares": {"O": 0.95, "Si": 0.03, "Hf": 0.0, "Tm": 0.01, "Mg": 0.02}, "lowest_empty_state_shares": {"O": 0.39, "Si": 0.0, "Hf": 0.6, "Tm": 0.0, "Mg": 0.0}, "threshold_shift_V": 1.246, "largest_force_left_eV_per_angstrom": 0.073, "dopants": {"Mg": {"effective_coordination_number": 4.12, "oxygen_bond_angstrom": 2.039, "share_of_its_oxygens_on_Si": 0.6, "share_of_its_oxygens_on_Hf": 0.5}, "Tm": {"effective_coordination_number": 4.28, "oxygen_bond_angstrom": 2.154, "share_of_its_oxygens_on_Si": 0.57, "share_of_its_oxygens_on_Hf": 0.43}}, "Si_O_Si_bridges": 43, "oxygens_on_one_Si": 10, "O_O_bonds": 0}, "structure_from_the_learned_potentials": {"cell_angstrom": [10.5, 10.5, 28.0], "elements": "O Si O Si O O O Si Si Si Si O O O O O O O Si O O O O O O O O Si Si O O O Si Si Si Si O O O O O Si O Si Si O O Si O O O Si Si Si O O Si O O O O O O O O O O Si Si O O Si O O O Hf Hf O O O O Hf Hf O O Hf O O O Hf Hf O Hf O O O O O O Hf Hf Hf O Hf Hf O O O O O O O O O Hf Hf Hf O O O O Hf Hf O O O Hf O O Hf O Hf Hf O Hf O O O O Hf O O O O O Tm Tm O O Mg Mg O O", "tags": "000111001000100001110011001000101100001100001110000111111100111110111110122111221122221221111121112222111211111111122221222222111121212122122222111111111", "positions_angstrom": [[5.39, 8.342, 6.059], [2.246, 3.444, 6.143], [2.34, 6.485, 8.127], [2.654, 9.177, 11.574], [9.047, 5.394, 10.758], [6.191, 9.771, 13.047], [1.194, 2.421, 5.425], [0.856, 8.887, 6.641], [7.832, 4.46, 10.312], [4.861, 2.137, 6.757], [2.404, 6.354, 6.498], [0.125, 1.775, 7.75], [9.602, 9.404, 10.861], [1.341, 10.381, 6.204], [5.27, 7.155, 8.374], [6.27, 3.005, 6.769], [5.158, 4.375, 8.618], [3.503, 2.991, 10.626], [2.481, 1.758, 11.117], [6.279, 7.346, 12.436], [3.773, 2.955, 5.85], [7.704, 4.504, 8.653], [9.83, 0.108, 13.403], [5.392, 5.445, 13.778], [3.962, 6.274, 6.129], [1.108, 8.76, 8.239], [2.472, 8.146, 10.313], [6.443, 4.4, 7.622], [5.823, 9.786, 6.672], [7.312, 9.922, 6.084], [7.532, 0.348, 10.472], [1.628, 7.661, 5.903], [6.549, 5.784, 12.65], [7.211, 1.788, 11.092], [0.986, 2.712, 8.73], [5.941, 8.342, 9.23], [6.418, 5.698, 6.63], [5.719, 9.681, 8.301], [3.065, 0.243, 11.233], [9.545, 8.074, 13.329], [4.353, 1.982, 8.308], [0.433, 1.247, 6.247], [5.031, 0.62, 6.199], [8.786, 10.09, 6.636], [10.145, 9.284, 12.443], [5.238, 8.754, 10.604], [3.8, 8.602, 12.599], [1.553, 7.498, 9.14], [9.752, 8.802, 6.373], [9.444, 0.815, 5.784], [1.853, 4.984, 5.808], [4.347, 5.456, 15.041], [0.088, 5.256, 10.316], [5.382, 8.648, 12.216], [1.26, 9.202, 12.352], [1.783, 2.288, 12.506], [6.372, 0.729, 13.808], [5.898, 2.355, 10.347], [0.121, 3.906, 9.377], [8.699, 10.322, 8.252], [7.555, 8.317, 9.519], [6.517, 5.0, 11.188], [5.021, 1.343, 14.274], [0.262, 6.678, 9.562], [1.431, 1.708, 9.901], [2.088, 3.343, 7.742], [1.182, 5.222, 11.471], [8.427, 9.705, 9.76], [4.708, 3.011, 9.499], [8.278, 2.955, 10.759], [7.109, 1.678, 12.696], [5.295, 6.881, 6.772], [0.14, 1.638, 16.583], [7.705, 0.521, 22.571], [7.377, 9.271, 20.757], [7.014, 4.003, 16.944], [2.025, 7.105, 16.911], [6.083, 0.568, 18.895], [10.146, 0.526, 22.52], [4.848, 9.277, 20.561], [6.264, 9.286, 17.025], [4.659, 2.102, 18.389], [1.015, 4.021, 21.046], [2.454, 4.02, 22.573], [4.896, 7.526, 22.519], [8.851, 5.771, 22.146], [8.174, 2.565, 17.722], [7.705, 4.021, 22.575], [2.128, 2.271, 20.758], [1.957, 0.69, 16.962], [7.423, 0.559, 17.15], [8.016, 5.496, 13.19], [9.241, 5.603, 14.652], [8.2, 4.175, 15.456], [2.455, 0.52, 22.572], [0.178, 6.215, 16.518], [0.195, 4.094, 14.185], [0.882, 0.573, 18.888], [7.377, 2.272, 20.759], [3.6, 5.77, 22.147], [3.6, 9.269, 22.146], [6.265, 4.022, 21.048], [3.454, 4.145, 14.697], [9.985, 5.865, 18.416], [10.184, 9.292, 18.325], [2.127, 9.271, 20.758], [8.852, 0.375, 18.627], [6.043, 7.4, 18.861], [5.301, 5.356, 16.453], [2.749, 5.471, 17.903], [3.697, 7.781, 17.932], [0.252, 4.016, 18.826], [7.447, 0.415, 15.053], [5.614, 4.033, 18.788], [9.986, 2.147, 18.429], [1.014, 0.521, 21.047], [8.851, 2.272, 22.148], [10.146, 4.026, 22.516], [10.1, 2.278, 20.562], [8.818, 9.344, 16.71], [7.706, 7.521, 22.572], [1.015, 7.521, 21.044], [8.85, 9.271, 22.147], [2.455, 7.52, 22.57], [10.099, 9.28, 20.561], [10.099, 5.78, 20.561], [7.565, 7.659, 17.265], [3.119, 2.445, 17.23], [8.926, 7.715, 18.694], [4.547, 5.85, 18.417], [2.127, 5.77, 20.758], [4.899, 9.241, 18.481], [6.265, 7.521, 21.046], [1.283, 9.181, 16.929], [6.264, 0.52, 21.046], [8.065, 7.129, 15.465], [7.378, 5.77, 20.76], [10.146, 7.526, 22.517], [0.888, 7.428, 18.862], [3.6, 2.27, 22.148], [4.85, 2.277, 20.564], [4.895, 4.025, 22.519], [4.896, 0.523, 22.518], [4.849, 5.78, 20.563], [8.029, 5.546, 17.822], [0.343, 1.766, 14.28], [1.93, 4.312, 13.108], [3.261, 6.647, 15.322], [5.873, 2.184, 16.806], [8.607, 9.165, 14.674], [3.792, 2.308, 15.257], [2.185, 1.108, 15.062], [3.62, 0.207, 18.162]]}, "structure_after_r2SCAN": {"cell_angstrom": [10.5, 10.5, 28.0], "elements": "O Si O Si O O O Si Si Si Si O O O O O O O Si O O O O O O O O Si Si O O O Si Si Si Si O O O O O Si O Si Si O O Si O O O Si Si Si O O Si O O O O O O O O O O Si Si O O Si O O O Hf Hf O O O O Hf Hf O O Hf O O O Hf Hf O Hf O O O O O O Hf Hf Hf O Hf Hf O O O O O O O O O Hf Hf Hf O O O O Hf Hf O O O Hf O O Hf O Hf Hf O Hf O O O O Hf O O O O O Tm Tm O O Mg Mg O O", "tags": "000111001000100001110011001000101100001100001110000111111100111110111110122111221122221221111121112222111211111111122221222222111121212122122222111111111", "positions_angstrom": [[5.39, 8.342, 6.059], [2.246, 3.444, 6.143], [2.34, 6.485, 8.127], [2.646, 9.144, 11.579], [8.999, 5.37, 10.752], [6.434, 9.413, 12.97], [1.194, 2.421, 5.425], [0.856, 8.887, 6.641], [7.821, 4.4, 10.281], [4.861, 2.137, 6.757], [2.404, 6.354, 6.498], [0.125, 1.775, 7.75], [9.702, 9.267, 10.677], [1.341, 10.381, 6.204], [5.27, 7.155, 8.374], [6.27, 3.005, 6.769], [5.158, 4.375, 8.618], [3.559, 2.939, 10.65], [2.522, 1.706, 11.083], [6.055, 7.033, 12.511], [3.773, 2.955, 5.85], [7.704, 4.504, 8.653], [9.58, -0.138, 13.174], [5.069, 4.971, 13.482], [3.962, 6.274, 6.129], [1.108, 8.76, 8.239], [2.482, 8.103, 10.33], [6.443, 4.4, 7.622], [5.823, 9.786, 6.672], [7.312, 9.922, 6.084], [7.612, 0.265, 10.502], [1.628, 7.661, 5.903], [6.311, 5.456, 12.509], [7.218, 1.711, 11.043], [0.986, 2.712, 8.73], [5.941, 8.342, 9.23], [6.418, 5.698, 6.63], [5.719, 9.681, 8.301], [3.08, 0.181, 11.187], [9.489, 7.825, 13.056], [4.353, 1.982, 8.308], [0.433, 1.247, 6.247], [5.031, 0.62, 6.199], [8.786, 10.09, 6.636], [10.102, 9.079, 12.271], [5.246, 8.643, 10.626], [3.798, 8.586, 12.623], [1.553, 7.498, 9.14], [9.752, 8.802, 6.373], [9.444, 0.815, 5.784], [1.853, 4.984, 5.808], [4.127, 4.874, 14.802], [0.049, 5.244, 10.318], [5.362, 8.437, 12.21], [1.234, 9.169, 12.342], [1.794, 2.154, 12.481], [6.34, 0.444, 13.631], [5.936, 2.259, 10.254], [0.121, 3.906, 9.377], [8.699, 10.322, 8.252], [7.549, 8.28, 9.495], [6.388, 4.883, 10.981], [4.856, 0.769, 13.948], [0.274, 6.669, 9.595], [1.459, 1.703, 9.884], [2.088, 3.343, 7.742], [1.095, 5.145, 11.517], [8.455, 9.639, 9.707], [4.736, 2.999, 9.489], [8.276, 2.908, 10.787], [7.003, 1.543, 12.638], [5.295, 6.881, 6.772], [-0.104, 1.115, 16.273], [7.324, -0.124, 22.246], [6.996, 8.626, 20.433], [6.678, 3.344, 16.676], [1.678, 6.499, 16.58], [5.728, -0.077, 18.601], [9.765, -0.119, 22.195], [4.467, 8.632, 20.236], [5.932, 8.687, 16.677], [4.288, 1.469, 18.084], [0.633, 3.376, 20.721], [2.073, 3.374, 22.248], [4.514, 6.88, 22.195], [8.47, 5.126, 21.821], [7.845, 1.968, 17.505], [7.324, 3.376, 22.25], [1.746, 1.626, 20.434], [1.64, 0.046, 16.643], [7.112, -0.039, 16.911], [7.737, 5.007, 13.044], [8.933, 4.91, 14.528], [7.848, 3.444, 15.172], [2.074, -0.125, 22.248], [-0.159, 5.582, 16.226], [-0.007, 3.667, 14.02], [0.548, -0.066, 18.572], [6.996, 1.627, 20.434], [3.218, 5.125, 21.822], [3.219, 8.624, 21.821], [5.883, 3.377, 20.723], [3.374, 3.478, 14.605], [9.642, 5.232, 18.114], [9.833, 8.656, 17.991], [1.746, 8.626, 20.433], [8.553, -0.235, 18.336], [5.692, 6.787, 18.558], [5.078, 4.922, 16.185], [2.419, 4.886, 17.579], [3.4, 7.17, 17.479], [-0.052, 3.393, 18.541], [7.342, 0.163, 14.921], [5.252, 3.414, 18.471], [9.691, 1.536, 18.102], [0.632, -0.124, 20.722], [8.47, 1.626, 21.823], [9.765, 3.381, 22.192], [9.719, 1.633, 20.237], [8.466, 8.746, 16.403], [7.324, 6.876, 22.247], [0.634, 6.876, 20.72], [8.469, 8.626, 21.822], [2.074, 6.874, 22.246], [9.718, 8.635, 20.236], [9.717, 5.135, 20.236], [7.223, 7.053, 16.91], [2.747, 1.819, 16.976], [8.584, 7.076, 18.352], [4.214, 5.251, 18.105], [1.746, 5.124, 20.433], [4.577, 8.612, 18.137], [5.883, 6.876, 20.722], [0.934, 8.536, 16.618], [5.883, -0.125, 20.721], [7.804, 6.542, 15.167], [6.996, 5.125, 20.435], [9.765, 6.881, 22.192], [0.554, 6.79, 18.539], [3.219, 1.625, 21.823], [4.468, 1.632, 20.239], [4.514, 3.38, 22.194], [4.514, -0.123, 22.194], [4.467, 5.134, 20.238], [7.724, 4.9, 17.497], [0.221, 1.398, 14.003], [1.802, 4.204, 13.148], [2.84, 5.915, 14.9], [5.51, 1.57, 16.524], [8.297, 8.752, 14.275], [3.564, 1.617, 14.942], [1.968, 0.444, 14.78], [3.293, -0.441, 17.817]]}, "notes_on_the_results": {"known_limit": "Where our DFT code holds a lanthanide's 4f shell in the core, it uses pslibrary's PAW files with an added f projector. That projector was set by agreement with VASP, so a repeat in VASP isn't wholly independent. "}, "run_times": ["melt and quench of 2 cells with the learned potential PET-MAD, 64 runs (153 atoms): 1,889 to 3,567 s each on 4 vCPUs (AMD EPYC, Intel Xeon).", "r²SCAN relaxation in our DFT code, 128 runs (153 atoms): 100 to 646 s each on 16 vCPUs (AMD EPYC, Intel Xeon).", "HSE06 single point in our DFT code, 4 runs (153 atoms): 414 to 759 s each on 16 vCPUs (AMD EPYC)."]}